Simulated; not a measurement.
{"formula": "Ba3ZnTa2O9", "space_group": "P-3m1", "property": "surface energy and band edges", "of": {"face": "(1 0 -1 0)", "terminations": ["half a plane of BaZnO, with 2 O at 0.86 Å beneath it as cut", "half a plane of BaZnO, with 2 O at 0.86 Å beneath it as cut"]}, "method": {"name": "r²SCAN on a slab, with HSE06 for the band edges that are marked so", "program": "dft", "known_error": "In our tests on ten faces, ionisation energies were on average 0.4 eV off in HSE06 and 0.8 in r²SCAN, and up to 1.1 and 1.7 too low (MgO), and seven faces' affinities 0.3 and 0.4 eV off on average, and up to 0.9 and 1.2; the surface energy is untested."}, "notes": ["The band edges are the crystal's own, and leave out the face's states in the gap, which either side may hold.", "The cut leaves half of one plane on each side, and a face that ends in a whole plane can have very different values.", "The cut breaks 26.7 Ba–O (2.88 to 2.93 Å), 7.3 Zn–O (2.14 Å) and 2.4 Ta–O (2.09 Å) bonds per nm², for the two new faces together.", "The slab's two sides end in the same planes, but their atoms may lie differently, so its energy and stress are their means, and any pair of numbers has one for each.", "The slab is bare and stoichiometric. A learned potential (PET-OMat) chose its cut and starting positions, from which r²SCAN relaxed it, with its middle held. A reconstruction may have been missed.", "The remaining notes are on the crystal's structure and ground state.", "In a wide-gap oxide of Ti, V, Nb, Ta, Mo or W, the gap in r²SCAN is typically 0 to 15% below the measured edge of absorption, by our tests.", "With spin–orbit coupling a gap in r²SCAN is usually too narrow, so it needn't be nearer the real one than the gap without."], "caution": "Some of these results are doubtful; see the notes after them.", "values": {"mean_surface_energy_J_per_m2": 1.09, "ionisation_energy_eV": [5.28, 5.28], "electron_affinity_eV": [1.3, 1.29], "ionisation_energy_hse06_eV": [5.98, 5.98], "electron_affinity_hse06_eV": [0.99, 0.99], "filled_surface_states_above_valence_top_eV": 0.2, "mean_tensile_surface_stress_averaged_over_directions_N_per_m": 0.1, "outer_atoms_move_out_from_slab_middle_A": [{"Ba": -0.01, "Zn": -0.58, "O": -0.3}, {"Ba": -0.01, "Zn": -0.58, "O": -0.3}]}, "structure": {"cell": {"a": 5.784, "c": 7.115}, "sites": [["Ba", "1a", 0, 0, 0], ["Ba", "2d", "1/3", "2/3", 0.3384], ["Zn", "1b", 0, 0, 0.5], ["Ta", "2d", "1/3", "2/3", 0.8245], ["O", "3e", 0.5, 0, 0], ["O", "6i", 0.1724, 0.8276, 0.6765]], "relaxed_in": "r²SCAN", "starting_structure": "a calculated one from the Materials Project", "slab": {"atoms": 120, "thickness_A": 20.0, "surface_cell": {"a": 7.11, "b": 11.57, "gamma": 90.0}}}, "ground_state": {"method": "r²SCAN", "program": "dft", "energy_above_hull_meV_per_atom": 0, "magnetic_order": "none"}, "notes_on_the_results": {"notes": ["Relaxing moves O atoms by up to 2.4 Å, so the values are of a face that has rearranged, and may no longer end as it was cut.", "The values leave out spin–orbit coupling, which takes the crystal's gap from 3.99 to 3.87 eV, and can move both band edges."]}, "run_times": {"this_property": ["The learned potential PET-OMat, first guess at the structure, which DFT may not use (15 atoms): 9 s on 4 vCPUs (AMD EPYC).", "The learned potential PET-OMat, screening and relaxations of candidate slabs, 4 runs (at most 128 atoms): from 89 s (1 face) to 10 min (12 faces) on 16 vCPUs, summing to 19 min.", "r²SCAN relaxation in a fixed cell, 4 runs (cell with vacuum): from 30 s (60 atoms, 6 k-points, 6 steps) to 2.9 min (120 atoms, 6 k-points, 8 steps) on 16 vCPUs (AMD EPYC), summing to 5.8 min.", "r²SCAN single point, 8 runs (cell with vacuum): from 19 s (60 atoms, 6 k-points) to 2.6 min (150 atoms, 8 k-points) on 16 vCPUs (AMD EPYC), summing to 8.0 min.", "r²SCAN single point, 4 runs: from 13 s (30 atoms, 32 k-points) to 12 min (90 atoms, 6 k-points, cell with vacuum) on 4 vCPUs, summing to 13 min.", "r²SCAN single point (90 atoms, 8 k-points, cell with vacuum): 1.8 min on 16 vCPUs (AMD EPYC).", "r²SCAN single point with band energies, 3 runs (cell with vacuum): from 86 s (90 atoms, 8 k-points, bands at 18 k-points) to 7.2 min (150 atoms, 8 k-points, bands at 18 k-points) on 16 vCPUs (AMD EPYC), summing to 12 min.", "r²SCAN single point with band energies (15 atoms, 36 k-points, bands at 1 k-point): 8 s on 4 vCPUs (AMD EPYC).", "HSE06 single point with band energies (15 atoms, 36 k-points, bands at 1 k-point): 13 s on 16 vCPUs (AMD EPYC).", "HSE06 single point, 3 runs (cell with vacuum): from 95 s (60 atoms, 6 k-points) to 3.4 min (90 atoms, 3 k-points) on 16 vCPUs (AMD EPYC), summing to 7.9 min.", "r²SCAN relaxation in a fixed cell, 2 runs (90 atoms, cell with vacuum, 7 steps): 80 s (3 k-points) and 6.7 min (6 k-points) on 16 vCPUs (AMD EPYC).", "Together these used 18 vCPU-hours.", "These runs were for 3 cuts of its faces together."]}}